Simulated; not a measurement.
{"formula": "RbYS2", "space_group": "R-3m", "property": "point defect", "of": {"defect": "Cl on S's site"}, "method": {"name": "HSE06 supercell at one k-point, with the atoms held where r²SCAN+rVV10 left them after a search in PBEsol, and corrected for its size", "program": "VASP 6.6.1, with our DFT code for the band gap and the permittivities, and pydefect 0.10.1 for the correction"}, "notes": ["Charges from +1 to −1 were calculated, in a supercell of 48 atoms whose images lie 11.4 Å apart. There, at one mean-value k-point, away from Γ, VASP relaxed ten defect structures with PBEsol, and then, with r²SCAN+rVV10, the best at each charge that the defect held. A relaxation stops, often at its first step in the second functional, once it is predicted to gain under 4 meV more in the first or 8 meV in the second, and that gain is counted. One that runs out of steps may have up to 50 meV left. The size correction (after Kumagai and Oba) uses a static permittivity of 7.2 to 12.4 by axis.", "Only the nearest neighbours are listed, so longer bonds may be left out.", "The remaining notes are on the crystal's structure and ground state.", "The gap in r²SCAN+rVV10 is typically 20 to 30% too narrow, by our tests."], "caution": "Some of these results are doubtful; see the notes after them.", "structure": {"cell": {"a": 4.046, "c": 22.828}, "sites": [["Rb", "3a", 0, 0, 0], ["Y", "3b", 0, 0, 0.5], ["S", "6c", 0, 0, 0.2313]], "relaxed_in": "r²SCAN+rVV10", "starting_structure": "a measured one from the Crystallography Open Database"}, "values": {"host_band_gap_eV": 3.27, "stable_charges": [1, 0], "transition_levels": [{"charges": "+1/0", "above_valence_band_eV": 3.2, "below_conduction_band_eV": 0.07, "kind": "shallow donor"}]}, "ground_state": {"method": "r²SCAN+rVV10", "program": "our DFT code", "energy_above_hull_meV_per_atom": 0, "magnetic_order": "none"}, "notes_on_the_results": {"notes": ["VASP then ran HSE06 on two of the defect's structures and on the perfect cell, with the atoms held. Those are the states that were stable in r²SCAN or might become so, and the hybrid hasn't tested any other charge. The valence-band top is the perfect cell's highest level, moved by r²SCAN's step from its k-point to the true top, and the gap of 3.3 eV is HSE06's by our DFT code.", "As the Fermi level rises through the gap, the defect's charge goes from +1 to 0. (+1/0) is shallow: no deeper state of its electron was found, and a hydrogen-like model with a calculated band mass of 0.54 free-electron masses binds it by roughly 0.069 eV. No negative state was found to be stable in the gap.", "Counting from the valence-band top, the study from r²SCAN+rVV10's energies, in the same gap, has (+1/0) shallow, about 0.069 eV from the conduction-band bottom by a hydrogen-like model.", "At a charge of +1, it has 3 Y at 2.92 Å and 3 Rb at 3.35 Å, where S had 3 Y at 2.76 Å and 3 Rb at 3.30 Å.", "In HSE06 some of the charge is in a band at a charge of 0, so that state is left out.", "At a charge of −1 the extra electrons spread widely from each of the search's usual starting structures that settled in PBEsol, whose conduction band lies too low. So four distorted starting structures were relaxed again at a k-point where that band lies 0.25 eV higher. None gave a settled structure with those electrons localised in the gap. A DX centre isn't ruled out.", "These further numbers aren't settled. A state at a charge of 0 isn't counted, since some of the charge is in a band. If it is counted, then by HSE06's own states, at +1 and 0, (+1/0) lies 0.03 eV below the conduction-band bottom. The energy of so spread an electron depends on the cell. At its one k-point, the perfect crystal's lowest empty level lies 0.26 eV above the conduction-band bottom, and the electron gains up to 0.10 eV by exchange with itself.", "A shallow level's depth isn't the hybrid's own, since the model takes its mass and permittivity from the study in r²SCAN. HSE06 often makes so wide a gap too narrow, by a few tenths of an eV or, in the widest, by over 2 eV, so levels may lie further from one edge or both than is given, and one just inside the true gap may be missed."], "on_the_method": {"known_error": "Twenty donors' levels were 0.13 eV from measured ones on average, but the eight deeper than 0.1 eV were 0.3 off and the worst 1.2."}}, "run_times": {"this_property": ["Our DFT code, r²SCAN single point, 2 runs (4 atoms): 4 s (100 k-points) and 6 s (392 k-points) on 4 vCPUs (AMD EPYC).", "Our DFT code, r²SCAN single point with band energies, 2 runs (4 atoms, 100 k-points): 4 s (bands at 8 k-points) and 6 s (bands at 68 k-points) on 4 vCPUs (AMD EPYC).", "Our DFT code, HSE06 single point (4 atoms, 100 k-points): 10 s on 16 vCPUs (AMD EPYC).", "Our DFT code, r²SCAN single point with band energies (4 atoms, 196 k-points, bands at 4 k-points): 5 s on 4 vCPUs (AMD EPYC).", "Our DFT code, r²SCAN DFPT Γ-point phonons, permittivity and Born charges with their ground state (4 atoms, 100 k-points, further k-points of its own for the field's response): 23 s on 4 vCPUs (AMD EPYC).", "pydefect, finite-size charge corrections, 10 runs: 2 s each on 4 vCPUs (AMD EPYC), summing to 20 s.", "Its runs, timed or not, include those on the perfect crystal, and the semilocal search for the defect's structures."]}}